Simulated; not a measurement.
{"formula": "SrRhIrP2", "space_group": "P3_221", "property": "relaxed structure and formation energy", "method": {"name": "r²SCAN", "program": "dft", "known_error": "On compounds other than oxides and halides in our tests, it missed measured formation enthalpies by 0.06 eV per atom and volumes by 1.6% on average. Its competing phases and elements may have used any of our builds. Put on one zero, their energies agreed within 0.13 meV per atom in nine of ten, but about one magnetic run in fifty ended in another state."}, "notes": ["A learned potential took the relaxation's first steps, and DFT finished it. No distortion of lower symmetry was looked for, except any that an order of spins or orbitals brings, so the crystal may be unstable against one.", "The values with spin–orbit coupling rest on a further run, with no atom moved. All the others leave it out.", "The hull is built from a list of measured and predicted phases of these elements, in the same method. Most of those were relaxed by a learned potential and then loosely by DFT, which in a few left the potential's cell as it was.", "In our tests the cohesive energies of 22 transition metals missed by 0.4 eV per atom on average, and a compound carries its elements' errors in proportion.", "The formation energy is relative to fcc Sr (ferromagnetic in r²SCAN, unlike the real metal; the moments lower that metal by about 8 meV per Sr atom), fcc Rh, fcc Ir and black P (measured enthalpies usually start from red P or else from white P, which lies higher).", "Our list of phases has no other structure of this formula, so none was compared."], "caution": "Some of these results are doubtful; see the notes after them.", "structure": {"cell": {"a": 6.729, "c": 7.075}, "sites": [["Sr", "3a", 0.4013, 0, "2/3"], ["Rh", "3a", 0.8716, 0, "2/3"], ["Ir", "3b", 0.4855, 0, "1/6"], ["P", "6c", 0.1216, 0.7831, 0.0404]], "relaxed_in": "r²SCAN", "before_relaxation": {"source": "a calculated one, made by putting other elements into a structure from the Materials Project or the Crystallography Open Database and relaxing it with the learned potential PET-OMat", "space_group": "P3_221", "cell": {"a": 6.77, "c": 7.117}, "sites": [["Sr", "3a", 0.3984, 0, "2/3"], ["Rh", "3a", 0.8727, 0, "2/3"], ["Ir", "3b", 0.4823, 0, "1/6"], ["P", "6c", 0.1183, 0.7779, 0.0422]]}}, "values": {"formation_energy_eV_per_atom": -1.084, "energy_above_hull_meV_per_atom": 0, "cohesive_energy_eV_per_atom": 5.31, "band_gap_eV": 0.38, "gap_is_direct": false, "least_direct_gap_eV": 0.4, "density_g_per_cm3": 7.99, "volume_Å3_per_atom": 18.49, "magnetic_order": "none", "formation_energy_with_spin_orbit_eV_per_atom": -1.075, "band_gap_with_spin_orbit_eV": 0.32, "least_direct_gap_with_spin_orbit_eV": 0.36, "dimensions_of_bonding": 3, "is_polar": false, "nearest_neighbours_Å": {"Ir–P": 2.28, "Rh–P": 2.32, "Sr–P": 3.08}, "neighbours": {"Sr": "6 P (2 at 3.08, 2 at 3.10 and 2 at 3.15 Å) and 1 Rh at 3.16 Å", "Rh": "4 P (2 at 2.32 and 2 at 2.41 Å) and 2 Rh at 2.79 Å [RhP₄, with angles of 82, 119, 125 and 131°]", "Ir": "4 P (2 at 2.28 and 2 at 2.31 Å) [IrP₄, with angles of 84, 91, 116 and 127°]", "P": "2 Ir at 2.28 and 2.31 Å, 2 Rh at 2.32 and 2.41 Å and 3 Sr (1 at 3.08, 1 at 3.10 and 1 at 3.15 Å)"}, "shortest_distances_of_other_pairs_Å": {"Rh–Ir": 3.16, "Sr–Ir": 3.36}, "lowest_mixture_of_other_formulas": [{"formula": "SrIr2P2", "space_group": "P3_221", "share_of_atoms": 0.5, "formation_energy_eV_per_atom": -1.037, "structure_is_from": "the Materials Project"}, {"formula": "SrRh2P2", "space_group": "P3_221", "share_of_atoms": 0.5, "formation_energy_eV_per_atom": -1.105, "structure_is_by_analogy": true}], "energy_above_that_mixture_meV_per_atom": -12}, "notes_on_the_results": {"notes": ["With a gap as narrow as this crystal's, r²SCAN can put the wrong valley lowest, as it does in Ge.", "Through its 6 P, Sr shares edges with 2 Sr, 4 Rh and 4 Ir, and corners with 8 Sr (Sr–P–Sr 87 to 143°), 4 Rh and 4 Ir. Through its 4 P, Rh shares edges with 4 Sr, 2 Rh and 2 Ir, and corners with 4 Sr and 4 Ir. Through its 4 P, Ir shares edges with 4 Sr and 2 Rh, and corners with 4 Sr, 4 Rh and 4 Ir (Ir–P–Ir 127°).", "No moments survive from a start with parallel spins.", "The band gap is indirect, from a point near k = (0.22, 0, 0.11) to Γ. At their nearest, the two edges' k-points lie 0.26 Å⁻¹ apart. The least direct gap lies at a point near k = (0.22, 0, 0.11). Here k is in the reciprocal axes of the conventional cell.", "Spin–orbit coupling changes the gap by at most a third, and on average narrows the direct gaps by under a third of the least one, so the bands are taken not to be inverted by it.", "In r²SCAN, a gap as narrow as this crystal's is often half the real one, or less."]}, "run_times": {"relaxation_and_ground_state": ["The learned potential PET-MAD, first guess at the structure, which DFT may not use (15 atoms): 13 s on 4 vCPUs (Intel Xeon).", "r²SCAN single point, 3 runs (15 atoms): from 14 s (144 k-points) to 19 s (4×4×4 k-mesh) on 4 vCPUs, summing to 50 s.", "r²SCAN relaxation (15 atoms, 100 k-points, 6 steps): 24 s on 4 vCPUs (Intel Xeon 6975P-C).", "r²SCAN single point with band energies, 2 runs (15 atoms, 5×5×5 k-mesh): 33 s (bands at 16 k-points) and 43 s (bands at 75 k-points) on 4 vCPUs.", "r²SCAN+SOC single point with band energies (15 atoms, 4×4×4 k-mesh, bands at 11 k-points): 68 s on 4 vCPUs (Intel Xeon Platinum 8488C).", "r²SCAN+SOC single point with band energies (15 atoms, 4×4×4 k-mesh, with a search for the band edges over many further k-points): 4 s on one H100 GPU.", "Together these used 15 vCPU-minutes and 4 s of an H100."]}}